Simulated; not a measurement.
{"material": "amorphous Sc₀.₆Y₀.₄O₁.₅ on 4H-SiC", "family": "amorphous insulators on GaN and silicon carbide", "design": {"channel": "4H-SiC", "host": "Sc", "guest": "Y", "share": 0.4, "nitrogen": 0}, "what": "one periodic stack of amorphous Sc₀.₆Y₀.₄O₁.₅ and 4H-SiC(0001), with two interfaces", "formula": "Sc24Y16C120H24O72Si120", "method": "Quenched from the melt with the learned potential PET-MAD, and partly relaxed in r²SCAN with the channel's inner planes held. The barriers use this stack's line-up, HSE06 edges for the channel, and dielectric-dependent PBE0 edges for the vibrating glass. The channel is two mirrored halves, whose backs are capped with hydrogen and face each other across a gap.", "check_against_measurements": {"summary": "Barriers for holes were compared with 18 photoemission values from three groups, mostly of simple oxides on GaN. A change of insulator within one group's values was 0.63 eV off, against 1.03 eV for predicting no change, but among the metal oxides alone it was hardly better than predicting no change. Barriers for electrons failed the same check (1.6 eV off, no better than no change), and oxynitrides, the interface's own dipole and the other properties are unchecked.", "properties": {"barrier for holes": {"bar": "missed, with an error in a change of 0.63 eV, where 0.5 was allowed and predicting no change gives 1.03", "least_change_taken_as_resolved": "0.65 eV"}}, "failed": {"barrier for electrons": "an error in a change of 1.63 eV, against a bar of 0.50 and 1.60 for predicting no change"}}, "known_limit": "Against 12 measured cases on GaN and SiC, ten of this method's conduction edges were within about 0.8 eV, as often high as low. MgO's was about 3 eV too low, and that of an oxide of Al and Ti 1.5 eV too high. So a change in the barrier for electrons between insulators was no better than predicting none.", "caveats": ["By our own rule, a cell is partly crystallised if its cations' strongest Bragg peak is over half a perfect crystal's. Glassy ones have 0.15 to 0.4 of it, and some lie between.", "The hybrid's gaps of these glasses can miss those of real films by about 2 eV either way. Silica's is 9.9 eV against a measured 8.9 (Afanas'ev and Stesmans, 2000), and MgO's barriers on GaN are 2.3 eV for holes and 0.1 for electrons, against a measured 1.2 and 2.8 (Supardan and colleagues, 2019)."], "quench_ps": 13.8, "partly_crystallised": false, "strongest_bragg_peak_of_the_cations": 0.383, "barriers_ev": {"electrons": 0.371, "holes": 2.302}, "r2scan_gap_at_one_k_point_ev": 2.537, "largest_force_left_ev_angstrom": 0.108, "structure_from_learned_potential": {"lattice_angstrom": [[9.228, 5.328, 0.0], [-9.228, 5.328, 0.0], [0.0, 0.0, 44.214]], "sites_fractional": [["Si", 0.0089, 0.507, 0.6192], ["Si", 0.1695, 0.839, 0.6206], ["Si", 0.0036, 0.0065, 0.621], ["Si", 0.1705, 0.3384, 0.6195], ["Si", 0.339, 0.669, 0.6199], ["Si", 0.3348, 0.1702, 0.6203], ["Si", 0.5085, 0.5061, 0.6216], ["Si", 0.6762, 0.8364, 0.6185], ["Si", 0.5022, 0.003, 0.6189], ["Si", 0.6723, 0.3353, 0.6208], ["Si", 0.8392, 0.665, 0.6205], ["Si", 0.8363, 0.1683, 0.6194], ["C", 0.1735, 0.6735, 0.6056], ["C", 0.3355, 0.0036, 0.6057], ["C", 0.1697, 0.1706, 0.6058], ["C", 0.3397, 0.503, 0.6061], ["C", 0.5055, 0.8363, 0.6061], ["C", 0.5047, 0.3367, 0.6072], ["C", 0.673, 0.6676, 0.6057], ["C", 0.8391, 0.0046, 0.6049], ["C", 0.6695, 0.169, 0.6056], ["C", 0.838, 0.4998, 0.6057], ["C", 0.0022, 0.8371, 0.6068], ["C", 0.0032, 0.3369, 0.6057], ["Si", 0.1678, 0.6681, 0.5629], ["Si", 0.3333, 0.0005, 0.5629], ["Si", 0.167, 0.1671, 0.563], ["Si", 0.3347, 0.5004, 0.5632], ["Si", 0.5007, 0.8337, 0.563], ["Si", 0.5008, 0.3341, 0.5636], ["Si", 0.6676, 0.6663, 0.563], ["Si", 0.8346, 0.0008, 0.5626], ["Si", 0.6671, 0.1673, 0.5628], ["Si", 0.8338, 0.4997, 0.563], ["Si", 0.0, 0.834, 0.5635], ["Si", 0.0003, 0.3339, 0.5629], ["C", 0.1667, 0.5, 0.5487], ["C", 0.3333, 0.8333, 0.5487], ["C", 0.1667, 1.0, 0.5487], ["C", 0.3333, 0.3333, 0.5487], ["C", 0.5, 0.6667, 0.5487], ["C", 0.5, 0.1667, 0.5487], ["C", 0.6667, 0.5, 0.5487], ["C", 0.8333, 0.8333, 0.5487], ["C", 0.6667, 1.0, 0.5487], ["C", 0.8333, 0.3333, 0.5487], ["C", 0.0, 0.6667, 0.5487], ["C", 0.0, 0.1667, 0.5487], ["Si", 0.1667, 0.5, 0.5059], ["Si", 0.3333, 0.8333, 0.5059], ["Si", 0.1667, 1.0, 0.5059], ["Si", 0.3333, 0.3333, 0.5059], ["Si", 0.5, 0.6667, 0.5059], ["Si", 0.5, 0.1667, 0.5059], ["Si", 0.6667, 0.5, 0.5059], ["Si", 0.8333, 0.8333, 0.5059], ["Si", 0.6667, 1.0, 0.5059], ["Si", 0.8333, 0.3333, 0.5059], ["Si", 0.0, 0.6667, 0.5059], ["Si", 0.0, 0.1667, 0.5059], ["C", 0.1667, 0.6667, 0.4916], ["C", 0.3333, 0.0, 0.4916], ["C", 0.1667, 0.1667, 0.4916], ["C", 0.3333, 0.5, 0.4916], ["C", 0.5, 0.8333, 0.4916], ["C", 0.5, 0.3333, 0.4916], ["C", 0.6667, 0.6667, 0.4916], ["C", 0.8333, 0.0, 0.4916], ["C", 0.6667, 0.1667, 0.4916], ["C", 0.8333, 0.5, 0.4916], ["C", 0.0, 0.8333, 0.4916], ["C", 0.0, 0.3333, 0.4916], ["Si", 0.1667, 0.6667, 0.449], ["Si", 0.3333, 0.0, 0.449], ["Si", 0.1667, 0.1667, 0.449], ["Si", 0.3333, 0.5, 0.449], ["Si", 0.5, 0.8333, 0.449], ["Si", 0.5, 0.3333, 0.449], ["Si", 0.6667, 0.6667, 0.449], ["Si", 0.8333, 0.0, 0.449], ["Si", 0.6667, 0.1667, 0.449], ["Si", 0.8333, 0.5, 0.449], ["Si", 0.0, 0.8333, 0.449], ["Si", 0.0, 0.3333, 0.449], ["C", 1.0, 0.5, 0.4349], ["C", 0.1667, 0.8333, 0.4349], ["C", 0.0, 0.0, 0.4349], ["C", 0.1667, 0.3333, 0.4349], ["C", 0.3333, 0.6667, 0.4349], ["C", 0.3333, 0.1667, 0.4349], ["C", 0.5, 0.5, 0.4349], ["C", 0.6667, 0.8333, 0.4349], ["C", 0.5, 1.0, 0.4349], ["C", 0.6667, 0.3333, 0.4349], ["C", 0.8333, 0.6667, 0.4349], ["C", 0.8333, 0.1667, 0.4349], ["Si", 1.0, 0.5, 0.392], ["Si", 0.1667, 0.8333, 0.392], ["Si", 0.0, 0.0, 0.392], ["Si", 0.1667, 0.3333, 0.392], ["Si", 0.3333, 0.6667, 0.392], ["Si", 0.3333, 0.1667, 0.392], ["Si", 0.5, 0.5, 0.392], ["Si", 0.6667, 0.8333, 0.392], ["Si", 0.5, 1.0, 0.392], ["Si", 0.6667, 0.3333, 0.392], ["Si", 0.8333, 0.6667, 0.392], ["Si", 0.8333, 0.1667, 0.392], ["C", 0.1667, 0.6667, 0.3778], ["C", 0.3333, 0.0, 0.3778], ["C", 0.1667, 0.1667, 0.3778], ["C", 0.3333, 0.5, 0.3778], ["C", 0.5, 0.8333, 0.3778], ["C", 0.5, 0.3333, 0.3778], ["C", 0.6667, 0.6667, 0.3778], ["C", 0.8333, 0.0, 0.3778], ["C", 0.6667, 0.1667, 0.3778], ["C", 0.8333, 0.5, 0.3778], ["C", 0.0, 0.8333, 0.3778], ["C", 0.0, 0.3333, 0.3778], ["H", 0.1667, 0.6667, 0.3536], ["H", 0.3333, 0.0, 0.3536], ["H", 0.1667, 0.1667, 0.3536], ["H", 0.3333, 0.5, 0.3536], ["H", 0.5, 0.8333, 0.3536], ["H", 0.5, 0.3333, 0.3536], ["H", 0.6667, 0.6667, 0.3536], ["H", 0.8333, 0.0, 0.3536], ["H", 0.6667, 0.1667, 0.3536], ["H", 0.8333, 0.5, 0.3536], ["H", 0.0, 0.8333, 0.3536], ["H", 0.0, 0.3333, 0.3536], ["Si", 0.0, 0.5063, 0.9988], ["Si", 0.1676, 0.8367, 0.0002], ["Si", 0.989, 0.9951, 0.9999], ["Si", 0.1615, 0.3285, 0.999], ["Si", 0.3286, 0.666, 0.9999], ["Si", 0.3302, 0.165, 0.999], ["Si", 0.4938, 0.4944, 0.999], ["Si", 0.6593, 0.8297, 0.0001], ["Si", 0.4999, 0.0036, 0.9997], ["Si", 0.67, 0.3348, 0.0005], ["Si", 0.8291, 0.6664, 0.9982], ["Si", 0.8296, 0.1651, 0.9993], ["C", 0.1644, 0.6682, 0.0143], ["C", 0.3326, 0.0018, 0.0141], ["C", 0.1618, 0.1629, 0.0134], ["C", 0.3287, 0.4972, 0.0133], ["C", 0.4956, 0.8332, 0.0139], ["C", 0.4987, 0.331, 0.0134], ["C", 0.6621, 0.6636, 0.0133], ["C", 0.8261, 0.9982, 0.0143], ["C", 0.6667, 0.1675, 0.0145], ["C", 0.8336, 0.5033, 0.0138], ["C", 0.9966, 0.8318, 0.0134], ["C", 0.9972, 0.3349, 0.0126], ["Si", 0.1661, 0.6668, 0.0569], ["Si", 0.3333, 0.0005, 0.0569], ["Si", 0.166, 0.166, 0.0565], ["Si", 0.3326, 0.4994, 0.0565], ["Si", 0.4992, 0.8334, 0.0568], ["Si", 0.4997, 0.3328, 0.0566], ["Si", 0.666, 0.6659, 0.0565], ["Si", 0.8319, 0.9998, 0.0569], ["Si", 0.6668, 0.1667, 0.057], ["Si", 0.8337, 0.5011, 0.0567], ["Si", 0.9993, 0.8328, 0.0565], ["Si", 0.9995, 0.3338, 0.0563], ["C", 0.1667, 0.5, 0.0711], ["C", 0.3333, 0.8333, 0.0711], ["C", 0.1667, 1.0, 0.0711], ["C", 0.3333, 0.3333, 0.0711], ["C", 0.5, 0.6667, 0.0711], ["C", 0.5, 0.1667, 0.0711], ["C", 0.6667, 0.5, 0.0711], ["C", 0.8333, 0.8333, 0.0711], ["C", 0.6667, 1.0, 0.0711], ["C", 0.8333, 0.3333, 0.0711], ["C", 0.0, 0.6667, 0.0711], ["C", 0.0, 0.1667, 0.0711], ["Si", 0.1667, 0.5, 0.1139], ["Si", 0.3333, 0.8333, 0.1139], ["Si", 0.1667, 1.0, 0.1139], ["Si", 0.3333, 0.3333, 0.1139], ["Si", 0.5, 0.6667, 0.1139], ["Si", 0.5, 0.1667, 0.1139], ["Si", 0.6667, 0.5, 0.1139], ["Si", 0.8333, 0.8333, 0.1139], ["Si", 0.6667, 1.0, 0.1139], ["Si", 0.8333, 0.3333, 0.1139], ["Si", 0.0, 0.6667, 0.1139], ["Si", 0.0, 0.1667, 0.1139], ["C", 0.1667, 0.6667, 0.1282], ["C", 0.3333, 0.0, 0.1282], ["C", 0.1667, 0.1667, 0.1282], ["C", 0.3333, 0.5, 0.1282], ["C", 0.5, 0.8333, 0.1282], ["C", 0.5, 0.3333, 0.1282], ["C", 0.6667, 0.6667, 0.1282], ["C", 0.8333, 0.0, 0.1282], ["C", 0.6667, 0.1667, 0.1282], ["C", 0.8333, 0.5, 0.1282], ["C", 0.0, 0.8333, 0.1282], ["C", 0.0, 0.3333, 0.1282], ["Si", 0.1667, 0.6667, 0.1709], ["Si", 0.3333, 0.0, 0.1709], ["Si", 0.1667, 0.1667, 0.1709], ["Si", 0.3333, 0.5, 0.1709], ["Si", 0.5, 0.8333, 0.1709], ["Si", 0.5, 0.3333, 0.1709], ["Si", 0.6667, 0.6667, 0.1709], ["Si", 0.8333, 0.0, 0.1709], ["Si", 0.6667, 0.1667, 0.1709], ["Si", 0.8333, 0.5, 0.1709], ["Si", 0.0, 0.8333, 0.1709], ["Si", 0.0, 0.3333, 0.1709], ["C", 1.0, 0.5, 0.185], ["C", 0.1667, 0.8333, 0.185], ["C", 0.0, 0.0, 0.185], ["C", 0.1667, 0.3333, 0.185], ["C", 0.3333, 0.6667, 0.185], ["C", 0.3333, 0.1667, 0.185], ["C", 0.5, 0.5, 0.185], ["C", 0.6667, 0.8333, 0.185], ["C", 0.5, 1.0, 0.185], ["C", 0.6667, 0.3333, 0.185], ["C", 0.8333, 0.6667, 0.185], ["C", 0.8333, 0.1667, 0.185], ["Si", 1.0, 0.5, 0.2278], ["Si", 0.1667, 0.8333, 0.2278], ["Si", 0.0, 0.0, 0.2278], ["Si", 0.1667, 0.3333, 0.2278], ["Si", 0.3333, 0.6667, 0.2278], ["Si", 0.3333, 0.1667, 0.2278], ["Si", 0.5, 0.5, 0.2278], ["Si", 0.6667, 0.8333, 0.2278], ["Si", 0.5, 1.0, 0.2278], ["Si", 0.6667, 0.3333, 0.2278], ["Si", 0.8333, 0.6667, 0.2278], ["Si", 0.8333, 0.1667, 0.2278], ["C", 0.1667, 0.6667, 0.2421], ["C", 0.3333, 0.0, 0.2421], ["C", 0.1667, 0.1667, 0.2421], ["C", 0.3333, 0.5, 0.2421], ["C", 0.5, 0.8333, 0.2421], ["C", 0.5, 0.3333, 0.2421], ["C", 0.6667, 0.6667, 0.2421], ["C", 0.8333, 0.0, 0.2421], ["C", 0.6667, 0.1667, 0.2421], ["C", 0.8333, 0.5, 0.2421], ["C", 0.0, 0.8333, 0.2421], ["C", 0.0, 0.3333, 0.2421], ["H", 0.1667, 0.6667, 0.2663], ["H", 0.3333, 0.0, 0.2663], ["H", 0.1667, 0.1667, 0.2663], ["H", 0.3333, 0.5, 0.2663], ["H", 0.5, 0.8333, 0.2663], ["H", 0.5, 0.3333, 0.2663], ["H", 0.6667, 0.6667, 0.2663], ["H", 0.8333, 0.0, 0.2663], ["H", 0.6667, 0.1667, 0.2663], ["H", 0.8333, 0.5, 0.2663], ["H", 0.0, 0.8333, 0.2663], ["H", 0.0, 0.3333, 0.2663], ["O", 0.4529, 0.4925, 0.8532], ["O", 0.3361, 0.2967, 0.8039], ["Sc", 0.6547, 0.4974, 0.863], ["Sc", 0.4897, 0.1596, 0.682], ["O", 0.1481, 0.3641, 0.7719], ["Sc", 0.758, 0.9772, 0.9312], ["O", 0.6169, 0.485, 0.9067], ["Y", 0.6094, 0.1226, 0.87], ["O", 0.6605, 0.4788, 0.7976], ["O", 0.7267, 0.7135, 0.8495], ["O", 0.142, 0.0431, 0.854], ["Y", 0.8987, 0.9689, 0.7532], ["O", 0.1774, 0.2165, 0.7099], ["O", 0.8348, 0.16, 0.6564], ["O", 0.8611, 0.5353, 0.8522], ["O", 0.4439, 0.6549, 0.9126], ["O", 0.695, 0.8411, 0.6549], ["O", 0.4285, 0.4753, 0.7375], ["O", 0.8452, 0.0749, 0.7163], ["Sc", 0.0184, 0.2586, 0.8764], ["O", 0.8951, 0.4429, 0.7617], ["O", 0.1687, 0.7293, 0.9027], ["O", 0.1599, 0.7991, 0.8411], ["O", 0.2987, 0.645, 0.8485], ["O", 0.8268, 0.1637, 0.9614], ["Sc", 0.2611, 0.2621, 0.7575], ["O", 0.8517, 0.1451, 0.8446], ["Sc", 0.6017, 0.471, 0.7518], ["Sc", 0.9944, 0.2734, 0.8085], ["Y", 0.132, 0.1157, 0.9333], ["O", 0.5419, 0.9333, 0.7716], ["O", 0.3279, 0.1657, 0.9615], ["O", 0.9553, 0.8541, 0.7149], ["Sc", 0.8603, 0.4872, 0.8067], ["O", 1.0, 0.52, 0.9607], ["O", 0.0303, 0.4654, 0.8212], ["O", 0.0437, 0.8926, 0.907], ["Sc", 0.1437, 0.006, 0.6901], ["Sc", 0.8114, 0.2352, 0.7405], ["O", 0.0338, 0.425, 0.8995], ["O", 0.9575, 0.3569, 0.709], ["Y", 0.3407, 0.4759, 0.6896], ["Y", 0.3135, 0.499, 0.8131], ["O", 0.1458, 0.306, 0.8399], ["Sc", 0.5017, 0.2529, 0.8064], ["Sc", 0.8574, 0.3374, 0.9367], ["O", 0.7299, 0.7109, 0.7547], ["O", 0.7385, 0.8079, 0.9052], ["Sc", 0.0819, 0.5928, 0.8616], ["Y", 0.5281, 0.7287, 0.8682], ["Sc", 0.7296, 0.7083, 0.8034], ["Y", 0.3955, 0.8526, 0.9298], ["Y", 0.1072, 0.9407, 0.8079], ["Y", 0.7316, 0.7106, 0.6902], ["Sc", 0.2071, 0.9204, 0.8798], ["Sc", 0.1123, 0.5188, 0.7474], ["Sc", 0.6939, 0.0395, 0.8065], ["O", 0.1702, 0.8458, 0.6579], ["Y", 0.5233, 0.2718, 0.9299], ["O", 0.5044, 0.0149, 0.9631], ["Sc", 0.019, 0.7259, 0.9357], ["O", 0.1757, 0.8421, 0.9628], ["O", 0.3188, 0.0065, 0.7082], ["O", 0.5828, 0.7777, 0.7091], ["O", 0.5485, 0.9281, 0.8397], ["O", 0.8406, 0.6447, 0.6572], ["O", 0.504, 0.0119, 0.6564], ["O", 0.5988, 0.9565, 0.9025], ["O", 0.7418, 0.5232, 0.7161], ["O", 0.8568, 0.1404, 0.7751], ["O", 0.3315, 0.1646, 0.6577], ["Sc", 0.6282, 0.6431, 0.9344], ["O", 0.8275, 0.6675, 0.9604], ["O", 0.0404, 0.6382, 0.7149], ["O", 0.3462, 0.0183, 0.7982], ["O", 0.1668, 0.3446, 0.6565], ["O", 0.6498, 0.8205, 0.9629], ["O", 0.6185, 0.1435, 0.7165], ["O", 0.8765, 0.9236, 0.8052], ["O", 0.6905, 0.3385, 0.9635], ["O", 0.5277, 0.6826, 0.7999], ["O", 0.2732, 0.6082, 0.7158], ["O", 0.3168, 0.6651, 0.9631], ["Y", 0.2407, 0.4873, 0.9281], ["O", 0.5192, 0.5198, 0.659], ["Sc", 0.9195, 0.6781, 0.7433], ["Y", 0.8997, 0.9144, 0.8708], ["O", 0.2668, 0.6592, 0.7766], ["O", 0.2264, 0.2954, 0.8985], ["O", 0.0129, 0.0245, 0.6582], ["O", 0.4727, 0.2559, 0.7567], ["O", 0.3357, 0.6629, 0.657], ["Sc", 0.0036, 0.2096, 0.6865], ["Sc", 0.1948, 0.6952, 0.6827], ["Sc", 0.3109, 0.2783, 0.857], ["O", 0.5082, 0.2682, 0.8529], ["O", 0.4864, 0.4822, 0.9619], ["O", 0.0249, 0.527, 0.6564], ["O", 0.396, 0.0526, 0.8995], ["O", 0.6823, 0.2232, 0.8083], ["O", 0.9637, 0.9871, 0.9635], ["Sc", 0.862, 0.4736, 0.6861], ["O", 0.1245, 0.0508, 0.7644], ["Y", 0.3472, 0.8173, 0.8138], ["O", 0.9534, 0.7105, 0.7886], ["Y", 0.4274, 0.0372, 0.7508], ["Y", 0.477, 0.7097, 0.752], ["Y", 0.6556, 0.979, 0.6865], ["O", 0.7115, 0.2747, 0.9056], ["O", 0.6763, 0.3299, 0.6587], ["O", 0.1544, 0.3148, 0.9618], ["O", 0.9364, 0.0916, 0.9042]]}, "structure_after_r2scan": {"lattice_angstrom": [[9.228, 5.328, 0.0], [-9.228, 5.328, 0.0], [0.0, 0.0, 44.214]], "sites_fractional": [["Si", 0.0073, 0.5042, 0.6193], ["Si", 0.1681, 0.8365, 0.6207], ["Si", 0.0027, 0.0044, 0.6208], ["Si", 0.169, 0.3358, 0.6195], ["Si", 0.3377, 0.6669, 0.6201], ["Si", 0.334, 0.168, 0.6204], ["Si", 0.5067, 0.5035, 0.6216], ["Si", 0.6752, 0.8341, 0.6186], ["Si", 0.5014, 0.0006, 0.6188], ["Si", 0.6706, 0.3327, 0.6209], ["Si", 0.838, 0.6626, 0.6206], ["Si", 0.8347, 0.1659, 0.6195], ["C", 0.1721, 0.6711, 0.6058], ["C", 0.3346, 0.0015, 0.6058], ["C", 0.1693, 0.1689, 0.6059], ["C", 0.3382, 0.501, 0.6062], ["C", 0.5046, 0.8341, 0.6062], ["C", 0.5035, 0.3348, 0.6073], ["C", 0.6717, 0.6655, 0.6058], ["C", 0.8379, 0.0024, 0.605], ["C", 0.6684, 0.167, 0.6056], ["C", 0.8368, 0.4978, 0.6058], ["C", 0.0012, 0.835, 0.6069], ["C", 0.0019, 0.3347, 0.6058], ["Si", 0.1677, 0.6677, 0.563], ["Si", 0.3331, 0.0001, 0.563], ["Si", 0.167, 0.1668, 0.5631], ["Si", 0.3344, 0.5001, 0.5632], ["Si", 0.5005, 0.8333, 0.563], ["Si", 0.5006, 0.3337, 0.5636], ["Si", 0.6675, 0.666, 0.5631], ["Si", 0.8345, 0.0005, 0.5627], ["Si", 0.667, 0.1669, 0.5629], ["Si", 0.8335, 0.4991, 0.563], ["Si", 0.9998, 0.8337, 0.5635], ["Si", 0.0, 0.3334, 0.563], ["C", 0.1667, 0.5, 0.5487], ["C", 0.3333, 0.8333, 0.5487], ["C", 0.1667, 1.0, 0.5487], ["C", 0.3333, 0.3333, 0.5487], ["C", 0.5, 0.6667, 0.5487], ["C", 0.5, 0.1667, 0.5487], ["C", 0.6667, 0.5, 0.5487], ["C", 0.8333, 0.8333, 0.5487], ["C", 0.6667, 1.0, 0.5487], ["C", 0.8333, 0.3333, 0.5487], ["C", 0.0, 0.6667, 0.5487], ["C", 0.0, 0.1667, 0.5487], ["Si", 0.1667, 0.5, 0.5059], ["Si", 0.3333, 0.8333, 0.5059], ["Si", 0.1667, 1.0, 0.5059], ["Si", 0.3333, 0.3333, 0.5059], ["Si", 0.5, 0.6667, 0.5059], ["Si", 0.5, 0.1667, 0.5059], ["Si", 0.6667, 0.5, 0.5059], ["Si", 0.8333, 0.8333, 0.5059], ["Si", 0.6667, 1.0, 0.5059], ["Si", 0.8333, 0.3333, 0.5059], ["Si", 0.0, 0.6667, 0.5059], ["Si", 0.0, 0.1667, 0.5059], ["C", 0.1667, 0.6667, 0.4916], ["C", 0.3333, 0.0, 0.4916], ["C", 0.1667, 0.1667, 0.4916], ["C", 0.3333, 0.5, 0.4916], ["C", 0.5, 0.8333, 0.4916], ["C", 0.5, 0.3333, 0.4916], ["C", 0.6667, 0.6667, 0.4916], ["C", 0.8333, 0.0, 0.4916], ["C", 0.6667, 0.1667, 0.4916], ["C", 0.8333, 0.5, 0.4916], ["C", 0.0, 0.8333, 0.4916], ["C", 0.0, 0.3333, 0.4916], ["Si", 0.1667, 0.6667, 0.449], ["Si", 0.3333, 0.0, 0.449], ["Si", 0.1667, 0.1667, 0.449], ["Si", 0.3333, 0.5, 0.449], ["Si", 0.5, 0.8333, 0.449], ["Si", 0.5, 0.3333, 0.449], ["Si", 0.6667, 0.6667, 0.449], ["Si", 0.8333, 0.0, 0.449], ["Si", 0.6667, 0.1667, 0.449], ["Si", 0.8333, 0.5, 0.449], ["Si", 0.0, 0.8333, 0.449], ["Si", 0.0, 0.3333, 0.449], ["C", 1.0, 0.5, 0.4349], ["C", 0.1667, 0.8333, 0.4349], ["C", 0.0, 0.0, 0.4349], ["C", 0.1667, 0.3333, 0.4349], ["C", 0.3333, 0.6667, 0.4349], ["C", 0.3333, 0.1667, 0.4349], ["C", 0.5, 0.5, 0.4349], ["C", 0.6667, 0.8333, 0.4349], ["C", 0.5, 1.0, 0.4349], ["C", 0.6667, 0.3333, 0.4349], ["C", 0.8333, 0.6667, 0.4349], ["C", 0.8333, 0.1667, 0.4349], ["Si", 1.0, 0.5, 0.392], ["Si", 0.1667, 0.8333, 0.392], ["Si", 0.0, 0.0, 0.392], ["Si", 0.1667, 0.3333, 0.392], ["Si", 0.3333, 0.6667, 0.392], ["Si", 0.3333, 0.1667, 0.392], ["Si", 0.5, 0.5, 0.392], ["Si", 0.6667, 0.8333, 0.392], ["Si", 0.5, 1.0, 0.392], ["Si", 0.6667, 0.3333, 0.392], ["Si", 0.8333, 0.6667, 0.392], ["Si", 0.8333, 0.1667, 0.392], ["C", 0.1667, 0.6667, 0.3778], ["C", 0.3333, 0.0, 0.3778], ["C", 0.1667, 0.1667, 0.3778], ["C", 0.3333, 0.5, 0.3778], ["C", 0.5, 0.8333, 0.3778], ["C", 0.5, 0.3333, 0.3778], ["C", 0.6667, 0.6667, 0.3778], ["C", 0.8333, 0.0, 0.3778], ["C", 0.6667, 0.1667, 0.3778], ["C", 0.8333, 0.5, 0.3778], ["C", 0.0, 0.8333, 0.3778], ["C", 0.0, 0.3333, 0.3778], ["H", 0.1667, 0.6667, 0.3536], ["H", 0.3333, 0.0, 0.3536], ["H", 0.1667, 0.1667, 0.3536], ["H", 0.3333, 0.5, 0.3536], ["H", 0.5, 0.8333, 0.3536], ["H", 0.5, 0.3333, 0.3536], ["H", 0.6667, 0.6667, 0.3536], ["H", 0.8333, 0.0, 0.3536], ["H", 0.6667, 0.1667, 0.3536], ["H", 0.8333, 0.5, 0.3536], ["H", 0.0, 0.8333, 0.3536], ["H", 0.0, 0.3333, 0.3536], ["Si", 0.9985, 0.5042, 0.999], ["Si", 0.1664, 0.8352, 0.0004], ["Si", 0.9889, 0.9946, 0.0001], ["Si", 0.1614, 0.3282, 0.999], ["Si", 0.3277, 0.6649, 1.0], ["Si", 0.3291, 0.1638, 0.9993], ["Si", 0.4938, 0.4936, 0.9993], ["Si", 0.6586, 0.8288, 0.0003], ["Si", 0.4986, 0.0022, 0.0001], ["Si", 0.6684, 0.3332, 0.0007], ["Si", 0.8284, 0.6653, 0.9985], ["Si", 0.8286, 0.164, 0.9995], ["C", 0.1633, 0.6669, 0.0143], ["C", 0.3314, 0.0005, 0.0143], ["C", 0.1613, 0.1626, 0.0135], ["C", 0.3286, 0.4967, 0.0133], ["C", 0.4949, 0.8321, 0.0141], ["C", 0.4979, 0.3299, 0.0136], ["C", 0.6618, 0.6631, 0.0134], ["C", 0.8258, 0.9973, 0.0144], ["C", 0.6657, 0.1665, 0.0146], ["C", 0.8323, 0.5017, 0.0139], ["C", 0.9961, 0.8311, 0.0135], ["C", 0.9967, 0.3337, 0.0126], ["Si", 0.1658, 0.6664, 0.0569], ["Si", 0.333, 0.0002, 0.0569], ["Si", 0.1658, 0.1658, 0.0565], ["Si", 0.3325, 0.4993, 0.0564], ["Si", 0.499, 0.8331, 0.0567], ["Si", 0.4995, 0.3324, 0.0566], ["Si", 0.6659, 0.6658, 0.0565], ["Si", 0.8317, 0.9996, 0.0569], ["Si", 0.6666, 0.1664, 0.057], ["Si", 0.8335, 0.5007, 0.0567], ["Si", 0.9991, 0.8326, 0.0565], ["Si", 0.9994, 0.3336, 0.0562], ["C", 0.1667, 0.5, 0.0711], ["C", 0.3333, 0.8333, 0.0711], ["C", 0.1667, 1.0, 0.0711], ["C", 0.3333, 0.3333, 0.0711], ["C", 0.5, 0.6667, 0.0711], ["C", 0.5, 0.1667, 0.0711], ["C", 0.6667, 0.5, 0.0711], ["C", 0.8333, 0.8333, 0.0711], ["C", 0.6667, 1.0, 0.0711], ["C", 0.8333, 0.3333, 0.0711], ["C", 0.0, 0.6667, 0.0711], ["C", 0.0, 0.1667, 0.0711], ["Si", 0.1667, 0.5, 0.1139], ["Si", 0.3333, 0.8333, 0.1139], ["Si", 0.1667, 1.0, 0.1139], ["Si", 0.3333, 0.3333, 0.1139], ["Si", 0.5, 0.6667, 0.1139], ["Si", 0.5, 0.1667, 0.1139], ["Si", 0.6667, 0.5, 0.1139], ["Si", 0.8333, 0.8333, 0.1139], ["Si", 0.6667, 1.0, 0.1139], ["Si", 0.8333, 0.3333, 0.1139], ["Si", 0.0, 0.6667, 0.1139], ["Si", 0.0, 0.1667, 0.1139], ["C", 0.1667, 0.6667, 0.1282], ["C", 0.3333, 0.0, 0.1282], ["C", 0.1667, 0.1667, 0.1282], ["C", 0.3333, 0.5, 0.1282], ["C", 0.5, 0.8333, 0.1282], ["C", 0.5, 0.3333, 0.1282], ["C", 0.6667, 0.6667, 0.1282], ["C", 0.8333, 0.0, 0.1282], ["C", 0.6667, 0.1667, 0.1282], ["C", 0.8333, 0.5, 0.1282], ["C", 0.0, 0.8333, 0.1282], ["C", 0.0, 0.3333, 0.1282], ["Si", 0.1667, 0.6667, 0.1709], ["Si", 0.3333, 0.0, 0.1709], ["Si", 0.1667, 0.1667, 0.1709], ["Si", 0.3333, 0.5, 0.1709], ["Si", 0.5, 0.8333, 0.1709], ["Si", 0.5, 0.3333, 0.1709], ["Si", 0.6667, 0.6667, 0.1709], ["Si", 0.8333, 0.0, 0.1709], ["Si", 0.6667, 0.1667, 0.1709], ["Si", 0.8333, 0.5, 0.1709], ["Si", 0.0, 0.8333, 0.1709], ["Si", 0.0, 0.3333, 0.1709], ["C", 1.0, 0.5, 0.185], ["C", 0.1667, 0.8333, 0.185], ["C", 0.0, 0.0, 0.185], ["C", 0.1667, 0.3333, 0.185], ["C", 0.3333, 0.6667, 0.185], ["C", 0.3333, 0.1667, 0.185], ["C", 0.5, 0.5, 0.185], ["C", 0.6667, 0.8333, 0.185], ["C", 0.5, 1.0, 0.185], ["C", 0.6667, 0.3333, 0.185], ["C", 0.8333, 0.6667, 0.185], ["C", 0.8333, 0.1667, 0.185], ["Si", 1.0, 0.5, 0.2278], ["Si", 0.1667, 0.8333, 0.2278], ["Si", 0.0, 0.0, 0.2278], ["Si", 0.1667, 0.3333, 0.2278], ["Si", 0.3333, 0.6667, 0.2278], ["Si", 0.3333, 0.1667, 0.2278], ["Si", 0.5, 0.5, 0.2278], ["Si", 0.6667, 0.8333, 0.2278], ["Si", 0.5, 1.0, 0.2278], ["Si", 0.6667, 0.3333, 0.2278], ["Si", 0.8333, 0.6667, 0.2278], ["Si", 0.8333, 0.1667, 0.2278], ["C", 0.1667, 0.6667, 0.2421], ["C", 0.3333, 0.0, 0.2421], ["C", 0.1667, 0.1667, 0.2421], ["C", 0.3333, 0.5, 0.2421], ["C", 0.5, 0.8333, 0.2421], ["C", 0.5, 0.3333, 0.2421], ["C", 0.6667, 0.6667, 0.2421], ["C", 0.8333, 0.0, 0.2421], ["C", 0.6667, 0.1667, 0.2421], ["C", 0.8333, 0.5, 0.2421], ["C", 0.0, 0.8333, 0.2421], ["C", 0.0, 0.3333, 0.2421], ["H", 0.1667, 0.6667, 0.2663], ["H", 0.3333, 0.0, 0.2663], ["H", 0.1667, 0.1667, 0.2663], ["H", 0.3333, 0.5, 0.2663], ["H", 0.5, 0.8333, 0.2663], ["H", 0.5, 0.3333, 0.2663], ["H", 0.6667, 0.6667, 0.2663], ["H", 0.8333, 0.0, 0.2663], ["H", 0.6667, 0.1667, 0.2663], ["H", 0.8333, 0.5, 0.2663], ["H", 0.0, 0.8333, 0.2663], ["H", 0.0, 0.3333, 0.2663], ["O", 0.4461, 0.4839, 0.8529], ["O", 0.333, 0.2886, 0.8035], ["Sc", 0.6485, 0.4891, 0.8629], ["Sc", 0.4878, 0.1533, 0.6819], ["O", 0.1398, 0.3498, 0.7718], ["Sc", 0.7557, 0.9757, 0.9316], ["O", 0.6142, 0.4842, 0.9065], ["Y", 0.6009, 0.1157, 0.8704], ["O", 0.6597, 0.4699, 0.798], ["O", 0.7202, 0.7061, 0.85], ["O", 0.137, 0.035, 0.8541], ["Y", 0.8923, 0.9579, 0.7533], ["O", 0.1752, 0.209, 0.7098], ["O", 0.8314, 0.1567, 0.6566], ["O", 0.8575, 0.5325, 0.852], ["O", 0.4404, 0.6496, 0.9131], ["O", 0.6933, 0.8363, 0.6551], ["O", 0.4263, 0.4669, 0.7377], ["O", 0.8424, 0.0657, 0.7161], ["Sc", 0.0162, 0.2546, 0.8761], ["O", 0.8907, 0.4179, 0.7638], ["O", 0.1634, 0.7219, 0.9033], ["O", 0.1527, 0.7899, 0.8414], ["O", 0.289, 0.6324, 0.8488], ["O", 0.8251, 0.1628, 0.9616], ["Sc", 0.2571, 0.2527, 0.7574], ["O", 0.8489, 0.1259, 0.8447], ["Sc", 0.6001, 0.463, 0.7521], ["Sc", 0.9843, 0.2598, 0.8084], ["Y", 0.1301, 0.1144, 0.9334], ["O", 0.5298, 0.9194, 0.7724], ["O", 0.3253, 0.1638, 0.9618], ["O", 0.9516, 0.8477, 0.7142], ["Sc", 0.8656, 0.4899, 0.8066], ["O", 0.9976, 0.5159, 0.9608], ["O", 0.02, 0.449, 0.8235], ["O", 0.0376, 0.887, 0.9072], ["Sc", 0.1416, 0.0003, 0.6894], ["Sc", 0.8077, 0.2217, 0.7403], ["O", 0.0255, 0.4184, 0.8994], ["O", 0.9546, 0.348, 0.7091], ["Y", 0.3365, 0.4695, 0.6894], ["Y", 0.3051, 0.488, 0.813], ["O", 0.1392, 0.2927, 0.8389], ["Sc", 0.4967, 0.242, 0.8066], ["Sc", 0.8508, 0.3338, 0.937], ["O", 0.7277, 0.701, 0.7554], ["O", 0.7345, 0.8065, 0.9052], ["Sc", 0.075, 0.5846, 0.8624], ["Y", 0.5201, 0.717, 0.8684], ["Sc", 0.7205, 0.6968, 0.8039], ["Y", 0.392, 0.8521, 0.9306], ["Y", 0.1028, 0.9321, 0.8081], ["Y", 0.7222, 0.6988, 0.6892], ["Sc", 0.1991, 0.9117, 0.8801], ["Sc", 0.1046, 0.5044, 0.7474], ["Sc", 0.6823, 0.0239, 0.8077], ["O", 0.1666, 0.8403, 0.6581], ["Y", 0.5188, 0.2718, 0.9305], ["O", 0.5028, 0.0125, 0.9635], ["Sc", 0.0151, 0.7219, 0.9362], ["O", 0.1725, 0.8393, 0.9629], ["O", 0.3151, 0.9967, 0.708], ["O", 0.5807, 0.7722, 0.71], ["O", 0.5372, 0.9134, 0.8411], ["O", 0.8382, 0.6402, 0.6574], ["O", 0.5021, 0.0069, 0.6565], ["O", 0.5957, 0.9564, 0.9037], ["O", 0.7404, 0.5146, 0.7166], ["O", 0.8439, 0.1222, 0.7757], ["O", 0.3312, 0.1616, 0.658], ["Sc", 0.6245, 0.6416, 0.9345], ["O", 0.8268, 0.6664, 0.9608], ["O", 0.0358, 0.6273, 0.7153], ["O", 0.3405, 0.0097, 0.7986], ["O", 0.1642, 0.3407, 0.6566], ["O", 0.6484, 0.819, 0.9631], ["O", 0.6147, 0.1359, 0.7167], ["O", 0.8737, 0.9088, 0.8051], ["O", 0.6872, 0.3362, 0.9636], ["O", 0.5217, 0.6725, 0.7999], ["O", 0.2684, 0.6, 0.716], ["O", 0.3154, 0.6632, 0.9632], ["Y", 0.2329, 0.4867, 0.9281], ["O", 0.5163, 0.5155, 0.6593], ["Sc", 0.9184, 0.6781, 0.742], ["Y", 0.8933, 0.9138, 0.8704], ["O", 0.2571, 0.6441, 0.7772], ["O", 0.2213, 0.2926, 0.898], ["O", 0.0114, 0.0222, 0.6582], ["O", 0.4707, 0.2476, 0.757], ["O", 0.3341, 0.6608, 0.6573], ["Sc", 0.0008, 0.201, 0.686], ["Sc", 0.1903, 0.6888, 0.6826], ["Sc", 0.3043, 0.2687, 0.8568], ["O", 0.5012, 0.2617, 0.8532], ["O", 0.4889, 0.4797, 0.9623], ["O", 0.0221, 0.5216, 0.6567], ["O", 0.3873, 0.0467, 0.8999], ["O", 0.6668, 0.1999, 0.8118], ["O", 0.9644, 0.9866, 0.9637], ["Sc", 0.8584, 0.464, 0.6859], ["O", 0.1191, 0.0407, 0.7643], ["Y", 0.3389, 0.8061, 0.814], ["O", 0.9579, 0.7, 0.7872], ["Y", 0.4212, 0.0277, 0.7509], ["Y", 0.4679, 0.6987, 0.752], ["Y", 0.6524, 0.9717, 0.6861], ["O", 0.7043, 0.2713, 0.9056], ["O", 0.6726, 0.3247, 0.6589], ["O", 0.1547, 0.3151, 0.9617], ["O", 0.9345, 0.0905, 0.9046]]}, "definitions": "The barrier for holes is the channel's valence edge less the insulator's, and that for electrons is the insulator's conduction edge less the channel's. By our own rule, the glass's valence edge passes over one filled level for every 20 anions, which in oxides usually puts it 0.2 to 0.7 eV under the highest, and with nitrogen can put it further. Its conduction edge passes over up to as many empty levels that are spread over fewer than ten atoms.", "run_times": ["r²SCAN and HSE06 on the channel's crystal (8 atoms): 8 s on 16 vCPUs (Intel Xeon).", "melt, quench and vibrations of the glass with PET-MAD, 6 runs (100 atoms): 2,386 to 2,491 s each on 4 vCPUs (AMD EPYC).", "r²SCAN relaxation of the glass in the DFT code, 6 runs (100 atoms): 140 to 402 s each on 16 vCPUs (AMD EPYC, Intel Xeon).", "levels of the glass in the DFT code, once with HSE06 and twice with dielectric-dependent PBE0, 6 runs (100 atoms): 221 to 456 s each on 16 vCPUs (AMD EPYC, Intel Xeon).", "melt and quench of the insulator on the channel with PET-MAD, 10 runs (280 atoms): 610 to 1,450 s each on 16 vCPUs (AMD EPYC, Intel Xeon).", "r²SCAN relaxation of the stack in the DFT code, 10 runs (376 atoms): 204 to 791 s each on 16 vCPUs (AMD EPYC, Intel Xeon)."]}